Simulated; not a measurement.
{"material": "amorphous Si₄₉Sr₂₆Sc₂₅ oxynitride with 22% N", "family": "silicate, aluminate and oxynitride glasses", "design": {"Al": 0, "Mg": 0, "Sr": 26, "La": 0, "Y": 0, "Sc": 25, "Ta": 0, "Ti": 0, "nitrogen": 22}, "nominal_atomic_percent": {"Si": 19.96, "Sr": 10.59, "Sc": 10.18, "O": 46.23, "N": 13.04}, "method": "A learned potential (a NEP fitted to r²SCAN) cooled 16 melts of about 399 atoms from 3806 K at 7 K/ps in LAMMPS. Anions were kept from pairing in the melts, and any percentage of N in the name is of the anions. The densities and neighbours are the potential's, at 300 K, over the 16 that stayed amorphous. The mean coordination counts the anions around a cation, which lie within 2.75 Å of Sc, 2.1 Å of Si and 3.3 Å of Sr, or 0.1 Å more for nitrogen. The neighbours are counted in the same way. The rest are means over small cells, which the potential quenched faster. r²SCAN in the DFT code relaxed the atoms without spin, in a cell whose volume the potential had set, and HSE06 was run on the result. A gap lies between a cell's highest filled and lowest empty levels at Γ, so tail and defect states count. The formation energy is from the elements' crystals and O₂ and N₂ molecules, with no correction. The quench is many orders of magnitude faster than any real melt's, and the glass has no hydrogen or pores, so a deposited film may be denser or lighter. This composition may crystallise, unmix or lose nitrogen when it is really melted.", "check_against_measurements": {"summary": "This method's density was compared with 56 measurements on bulk silicate, aluminate and oxynitride glasses, of which 23 were new after the potential's last refit. It was 4% low on average and 11% low at worst, in the only glass with Ta, and a change between two glasses was off by 3.7% (root mean square). Only one glass had Ti, and every one with nitrogen also had Mg, Sr, Sc, Y or La. The number density is the same quantity over the known mean mass, so it has the same errors. No deposited film was compared, and nor was any gap, formation energy or coordination number.", "properties": {"density": {"bar": "met", "least_change_taken_as_resolved": "8%"}, "number density": {"bar": "met", "least_change_taken_as_resolved": "8%"}}}, "density_g_per_cm3": {"mean": 3.451, "standard_error": 0.008}, "atoms_per_nm3": {"mean": 72.461, "standard_error": 0.155}, "mean_coordination": {"mean": 5.21, "standard_error": 0.015}, "formation_energy_ev_per_atom": {"mean": -2.806, "standard_error": 0.011}, "r2scan_gap_ev": {"mean": 3.352, "standard_error": 0.141}, "hse06_gap_ev": {"mean": 4.339, "standard_error": 0.144}, "each_glass_density_g_per_cm3": [3.451, 3.48, 3.456, 3.47, 3.494, 3.474, 3.421, 3.377, 3.474, 3.462, 3.42, 3.455, 3.443, 3.412, 3.488, 3.441], "neighbours": {"Sc": {"O": {"number": 4.458, "distance_angstrom": 2.15}, "N": {"number": 1.108, "distance_angstrom": 2.245}}, "Si": {"O": {"number": 2.652, "distance_angstrom": 1.652}, "N": {"number": 1.349, "distance_angstrom": 1.716}}, "Sr": {"O": {"number": 5.966, "distance_angstrom": 2.684}, "N": {"number": 1.185, "distance_angstrom": 2.851}}}, "small_cells": {"asked": 6, "relaxed": 6, "with_hse06": 6, "whose_relaxation_ended_early": 0, "with_crystalline_order": 0}, "run_times": ["a learned potential's quench at 7 K/ps in LAMMPS, 4 melts to a run, 4 runs (398 to 402 atoms): 4,528 to 4,970 s each on 4 vCPUs (AMD EPYC).", "a learned potential's quench of 6 small cells in LAMMPS (79 atoms): 316 s on 4 vCPUs (AMD EPYC).", "r²SCAN relaxation, 6 runs (78 to 81 atoms): 37 to 78 s each on 16 vCPUs (AMD EPYC).", "r²SCAN single point, 6 runs (78 to 81 atoms): 6 to 10 s each on 16 vCPUs (AMD EPYC).", "HSE06 single point, 6 runs (78 to 81 atoms): 13 to 22 s each on 16 vCPUs (AMD EPYC)."]}